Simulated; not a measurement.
{"formula": "Sr2CaMoO6", "space_group": "Pmmn", "property": "Seebeck coefficient against doping and temperature", "of": {"carriers": "electrons"}, "method": {"name": "Boltzmann equation at a constant relaxation time, on r²SCAN's bands with spin–orbit coupling", "program": "The DFT code and BoltzTraP2 26.3.1", "known_error": "In our only tests with gaps over 1 eV in r²SCAN, on three oxides and TiCoSb, whose gaps reach 2.2 eV, it fell short of all 14 measured coefficients, typically by a third. Our checks add no k-points between the lines that a note describes, so a value can occasionally be off by several times what they show, above all where many bands cross near an edge, as in a supercell."}, "notes": ["Each mass is that of one parabolic band with as many electrons and the same conductivity or Seebeck coefficient.", "The values without an axis are for grains of all orientations side by side.", "While one sign of carrier conducts, the coefficient depends on how the relaxation time changes with energy, and not on its length. The second set of values has scattering in proportion to the density of states, which in doped crystals missed measurements by more, nearly always falling short, and sometimes had the wrong sign.", "Doping only moves the Fermi level in the static crystal's bands, which is crude at 10²¹ per cm³. Phonon drag and polarons are left out, and whether the crystal can be so doped or so heated isn't calculated.", "The remaining notes are on the crystal's structure and ground state.", "A real form can lie above another if it is made at high pressure or temperature. DFT can also misrank two forms, as r²SCAN puts rutile above anatase, and hcp Co above bcc.", "The gap in r²SCAN is typically 20 to 30% too narrow, by our tests."], "values": {"net_doping_per_cm3": [1e+18, 1e+19, 1e+20, 1e+21], "seebeck_coefficient_microvolt_per_K": {"300 K": [-618, -420, -229, -91], "600 K": [-722, -524, -328, -152], "900 K": [-775, -576, -379, -190]}, "seebeck_coefficient_with_scattering_by_density_of_states_microvolt_per_K": {"300 K": [-565, -367, -174, -32], "600 K": [-650, -451, -256, -87], "900 K": [-706, -507, -311, -128]}, "seebeck_coefficient_by_axis_microvolt_per_K": {"a": {"300 K": [-620, -422, -231, -91], "600 K": [-724, -526, -331, -156], "900 K": [-780, -581, -384, -196]}, "b": {"300 K": [-614, -416, -226, -88], "600 K": [-716, -518, -322, -146], "900 K": [-767, -569, -371, -182]}, "c": {"300 K": [-624, -426, -234, -97], "600 K": [-730, -532, -336, -159], "900 K": [-782, -584, -386, -196]}}, "conductivity_over_relaxation_time_1e18_per_ohm_m_s": {"300 K": [0.021, 0.21, 2.1, 19], "600 K": [0.019, 0.19, 1.8, 17], "900 K": [0.016, 0.16, 1.6, 15]}, "conductivity_over_relaxation_time_by_axis_1e18_per_ohm_m_s": {"a": {"300 K": [0.019, 0.19, 1.9, 18], "600 K": [0.017, 0.17, 1.7, 16], "900 K": [0.015, 0.15, 1.5, 14]}, "b": {"300 K": [0.028, 0.28, 2.8, 25], "600 K": [0.025, 0.25, 2.4, 22], "900 K": [0.02, 0.2, 2.0, 18]}, "c": {"300 K": [0.014, 0.14, 1.4, 14], "600 K": [0.014, 0.14, 1.4, 13], "900 K": [0.012, 0.12, 1.2, 11]}}, "fermi_level_above_the_conduction_band_bottom_eV": {"300 K": [-0.12, -0.06, 0.01, 0.12], "600 K": [-0.3, -0.18, -0.06, 0.09], "900 K": [-0.51, -0.33, -0.15, 0.05]}, "conductivity_mass_in_electron_masses": {"300 K": [1.4, 1.4, 1.4, 1.5], "600 K": [1.5, 1.5, 1.5, 1.7], "900 K": [1.8, 1.8, 1.8, 1.9]}, "seebeck_mass_in_electron_masses": {"300 K": [2.6, 2.6, 2.7, 3.2], "600 K": [2.9, 2.9, 3.0, 3.1], "900 K": [2.9, 2.9, 2.9, 2.9]}, "highest_power_factor_over_relaxation_time_1e10_W_per_m_K2_s": {"300 K": 16, "600 K": 39, "900 K": 52}, "doping_at_that_power_factor_per_cm3": {"300 K": 1e+21, "600 K": 1e+21, "900 K": 1e+21}, "seebeck_coefficient_at_that_power_factor_microvolt_per_K": {"300 K": -91, "600 K": -152, "900 K": -190}, "with_a_coefficient_of_at_least_100_microvolt_per_K": {"highest_power_factor_over_relaxation_time_1e10_W_per_m_K2_s": {"300 K": 15}, "doping_at_that_power_factor_per_cm3": {"300 K": 8e+20}, "seebeck_coefficient_at_that_power_factor_microvolt_per_K": {"300 K": -101}}, "gap_of_these_bands_eV": 2.42}, "structure": {"origin_choice": 2, "cell": {"a": 5.759, "b": 8.22, "c": 6.008}, "sites": [["Sr", "4e", 0.25, 0.0132, 0.2032], ["Ca", "2a", 0.25, 0.25, 0.7278], ["Mo", "2b", 0.25, 0.75, 0.7587], ["O", "4e", 0.25, 0.5188, 0.7787], ["O", "4f", 0.5058, 0.25, 0.4443], ["O", "4f", 0.5202, 0.25, 0.9976]], "relaxed_in": "r²SCAN", "starting_structure": "a calculated one from the Materials Project"}, "ground_state": {"method": "r²SCAN", "program": "dft", "energy_above_hull_meV_per_atom": 63, "magnetic_order": "none"}, "notes_on_the_results": {"notes": ["The bands have a gap of 2.42 eV, against a gap of 2.42 eV without spin–orbit coupling.", "Within 0.3 eV of their bottom, the conduction bands have minima at the zone-boundary point k = (0.5, 0, 0.5) (one valley, shared by 2 bands), at Γ (one valley, 0.11 eV higher), at Γ (one valley, 0.13 eV higher), at the zone-boundary point k = (0, 0.5, 0) (one valley, 0.19 eV higher) and further off at other points. Here k is in the reciprocal axes of the conventional cell. Valleys with a barrier of under 15 meV between them count as one. Where two bands cross, the interpolation can make the crossing look like a valley.", "The sums count the calculated bands' states within 1.2 eV of the band edges, with BoltzTraP2's limit on the Fermi function's argument (fd._FD_XMAX) set to 60. For the second set, our script finds the mean squared velocity at each energy in bins of 0.005 meV, on up to eight randomly shifted k-meshes.", "BoltzTraP2 interpolated the bands from 385 k-points that symmetry leaves distinct, and misses further points near the edges by about 2 meV. The crystal's lattice planes lie up to 8.2 Å apart, so each k-point near a band edge was put on a line of 16 across the zone, at right angles to those planes. As a check, the sums were repeated with lines of half as many, and with a Fourier series that is smoother from one line to the next, each time with other random shifts. That changes the given tables of Seebeck coefficients and conductivities by 1% or less, with a coefficient's size taken as at least 86 μV/K and at most 500.", "The highest power factor is sought among the dopings of 10¹⁷ to 10²¹ per cm³ that give the coefficient the carriers' own sign, and leave the Fermi level within 0.5 eV of the gap. At 300, 600 and 900 K it is still rising at one of those limits. At 300 K its coefficient is under 100 μV/K in size, so the carriers' own conduction of heat would leave a poor thermoelectric.", "The remaining notes are on the crystal's structure and ground state.", "The crystal's relaxation began in space group Pmm2 with 20 atoms in the primitive cell, and ended within 0.03 Å of the higher symmetry of space group Pmmn.", "The crystal lies 63 meV per atom above another structure of this formula, a measured one (COD 1536764) in space group P2_1/c."]}, "run_times": {"this_property": ["r²SCAN+SOC single point with band energies, 4 runs (20 atoms, 36 k-points): from 47 s (bands at 12 k-points) to 9.3 min (bands at 239 k-points) on 16 vCPUs (Intel Xeon), summing to 15 min.", "BoltzTraP2, band interpolation and Boltzmann transport, 3 runs (20 atoms, 18 bands): from 20 s to 29 s (both of those: 385 irreducible k-points) on 4 vCPUs (AMD EPYC), summing to 72 s.", "BoltzTraP2, band interpolation and search for valleys (20 atoms, 18 bands, 152 irreducible k-points): 4 s on 4 vCPUs (AMD EPYC).", "Together these used 4.2 vCPU-hours."]}}